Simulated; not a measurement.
{"formula": "C12H10Cl2Cu2N2", "space_group": "P2_1/c", "property": "one free layer's structure and bands, and the energy to peel it off the crystal", "method": {"name": "r²SCAN+rVV10, with HSE06 for the gap that is marked so", "program": "dft", "known_error": "In our tests its exfoliation energies lay within the wide scatter of measurements for three crystals and 35% under the one measurement for a fourth, the gaps of 11 monolayers were on average a fifth narrower than tunnelling spectra give on a substrate (which itself narrows them), and the ionisation energies of three dichalcogenides were within 0.15 eV of the usual values on a substrate, so that with the narrow gaps their affinities came out 0.4 to 0.6 eV too large, while wide-gap BN's ionisation energy was 1.5 eV too small. Those tests were all without HSE06."}, "notes": ["The layer's values leave out spin–orbit coupling.", "The shortest contact between the crystal's layers is H–H.", "The layer was relaxed with about 14 Å of vacuum between its images, keeping its symmetry, and wasn't tested for distortions or unstable vibrations. Its cell is converged to about 0.3% by its stress, with any steps made between relaxations in fixed cells.", "The space group and the ground state are the bulk crystal's, as are the sizes of the errors in the later notes, though their warnings about the method hold for the layer too.", "The remaining notes are on the crystal's structure and ground state.", "r²SCAN binds monovalent Cu in halides too weakly against divalent Cu and the metal, by 0.3 to 0.5 eV for each Cu atom in our tests against measurement. So it makes the real CuCl, CuBr and CuI unstable, and halides with less Cu too stable.", "r²SCAN+rVV10 puts Cu's and Ag's filled d levels too high, so such a compound's gap is typically 0.6 to 1.1 eV too narrow, and can close."], "caution": "Some of these results are doubtful; see the notes after them.", "structure": {"free_layer": {"layer_group_in_its_standard_setting": "p-1", "cell": {"a": 3.692, "b": 14.702, "gamma": 97.03}, "columns": ["element", "x", "y", "height_Å"], "atoms": [["N", 0.8065, 0.8101, -0.309], ["N", 0.1935, 0.1899, 0.309], ["H", 0.03, 0.7949, -2.174], ["H", 0.3444, 0.3521, -2.059], ["H", 0.1024, 0.6321, -1.901], ["H", 0.4024, 0.1888, -1.6], ["H", 0.1895, 0.496, -1.359], ["H", 0.8105, 0.504, 1.359], ["H", 0.5976, 0.8112, 1.6], ["H", 0.8976, 0.3679, 1.901], ["H", 0.6556, 0.6479, 2.059], ["H", 0.9699, 0.2051, 2.174], ["Cu", 0.7692, 0.9383, -0.642], ["Cu", 0.2308, 0.0617, 0.642], ["C", 0.947, 0.7591, -1.256], ["C", 0.2583, 0.3224, -1.101], ["C", 0.9876, 0.668, -1.089], ["C", 0.2925, 0.2315, -0.857], ["C", 0.0787, 0.4711, -0.402], ["C", 0.1151, 0.3763, -0.123], ["C", 0.885, 0.6237, 0.123], ["C", 0.9213, 0.5289, 0.402], ["C", 0.7075, 0.7685, 0.857], ["C", 0.0124, 0.332, 1.089], ["C", 0.7417, 0.6776, 1.101], ["C", 0.053, 0.2409, 1.256], ["Cl", 0.3123, 0.0016, -1.677], ["Cl", 0.6877, 0.9984, 1.677]], "relaxed_in": "r²SCAN+rVV10"}, "bulk_crystal": {"cell": {"a": 3.643, "b": 14.876, "c": 10.673, "beta": 93.97}, "sites": [["N", "4e", 0.1864, 0.1884, 0.4773], ["H", "4e", 0.0985, 0.7076, 0.1943], ["H", "4e", 0.1564, 0.6281, 0.6738], ["H", "4e", 0.2311, 0.0075, 0.1259], ["H", "4e", 0.42, 0.1508, 0.1902], ["H", "4e", 0.4623, 0.1839, 0.6523], ["Cu", "4e", 0.2415, 0.0601, 0.4479], ["C", "4e", 0.0152, 0.2418, 0.3892], ["C", "4e", 0.0182, 0.6665, 0.5983], ["C", "4e", 0.0935, 0.0296, 0.0378], ["C", "4e", 0.125, 0.1246, 0.0124], ["C", "4e", 0.3031, 0.1803, 0.1034], ["C", "4e", 0.3279, 0.2284, 0.583], ["Cl", "4e", 0.2951, 0.5013, 0.1628]], "relaxed_in": "r²SCAN+rVV10", "starting_structure": "a measured one from the Crystallography Open Database"}}, "values": {"exfoliation_energy_meV_per_Å2": 18.8, "exfoliation_energy_meV_per_atom": 36, "layer_band_gap_eV": 0.38, "layer_gap_is_direct": true, "layer_valence_top_at": "Γ", "layer_conduction_bottom_at": "Γ", "layer_band_gap_hse06_eV": 1.05, "layer_ionisation_energy_eV": 3.75, "layer_electron_affinity_eV": 3.37, "layer_magnetic_order": "none", "layer_thickness_between_outermost_nuclei_Å": 4.35, "layer_strain_when_freed_percent": {"least": -6.4, "greatest": 6.2}, "layer_spacing_in_the_crystal_Å": 5.32, "shortest_contact_between_layers_Å": 2.24}, "ground_state": {"method": "r²SCAN+rVV10", "program": "dft", "energy_above_hull_meV_per_atom": 240, "magnetic_order": "none"}, "notes_on_the_results": {"notes": ["In the search for a better stacking of the layers, at least one stacking formed or broke a bond as its atoms relaxed, and is counted as it was before that.", "Where the edges lie is less sure than the gap, since other valleys may come close.", "In HSE06, by the DFT code, at the same positions and without spin–orbit coupling, the layer's gap is 1.05 eV, direct or nearly so. The crystal's gap in HSE06 is 1.82 eV."]}, "run_times": {"this_property": ["r²SCAN+rVV10 single point, 15 runs: from 11 s (28 atoms, 27 k-points, cell with vacuum) to 67 s (56 atoms, 108 k-points) on 16 vCPUs (AMD EPYC), summing to 12 min.", "r²SCAN+rVV10 relaxation in a fixed cell, 11 runs: from 24 s (28 atoms, 27 k-points, cell with vacuum, 6 steps) to 3.8 min (56 atoms, 108 k-points, 15 steps) on 16 vCPUs, summing to 15 min.", "r²SCAN+rVV10 single point with band energies, 2 runs (28 atoms, 27 k-points, cell with vacuum): 16 s (bands at 14 k-points) and 36 s (bands at 97 k-points) on 16 vCPUs (AMD EPYC).", "HSE06 single point with band energies (28 atoms, 6 k-points, bands at 4 k-points, cell with vacuum): 28 s on 32 vCPUs (AMD EPYC).", "HSE06 single point (56 atoms, 24 k-points): 41 s on 32 vCPUs (AMD EPYC).", "Together these used 8.1 vCPU-hours."]}}